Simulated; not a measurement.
{"formula": "CsPtUO6", "space_group": "Imma", "property": "electric field gradients and quadrupole couplings", "method": {"name": "r²SCAN", "program": "dft", "known_error": "In our tests on 74 crystals, 83 quadrupole couplings of various elements lay typically 10% from the measured ones, and within 25% four times in five, though small ones can be far off."}, "notes": ["The gradients are for atoms at rest. Vzz is the tensor's principal value of largest size. A coupling is the size of eQVzz/h, for the isotope's tabulated quadrupole moment Q (Stone, IAEA, INDC(NDS)-0833, 2021). A site's number counts its element's sites in the structure's order.", "Spin–orbit coupling is left out, which can move the gradients at and beside Pt and U. In our tests it moved some heavy elements' by next to nothing, and Bi's in Bi₂Se₃ by over half."], "caution": "Some of these results are doubtful; see the notes after them.", "structure": {"cell": {"a": 7.184, "b": 7.875, "c": 10.68}, "sites": [["Cs", "4e", 0, 0.25, 0.6193], ["Pt", "4c", 0.25, 0.25, 0.25], ["U", "4a", 0, 0, 0], ["O", "4e", 0, 0.25, 0.3154], ["O", "4e", 0, 0.25, 0.9252], ["O", "16j", 0.1992, 0.071, 0.1254]], "relaxed_in": "r²SCAN", "starting_structure": "a calculated one from the Alexandria database"}, "values": {"sites": {"Cs": {"Vzz_1e21_V_per_m2": 1.52, "asymmetry": 0.93, "isotope": "133Cs", "quadrupole_coupling_size_MHz": 0.126, "highest_NQR_line_MHz": 0.024}, "Pt": {"Vzz_1e21_V_per_m2": null}, "U": {"Vzz_1e21_V_per_m2": null}, "O1": {"Vzz_1e21_V_per_m2": 10.2, "asymmetry": 0.75, "Vzz_axis": "along a", "isotope": "17O", "quadrupole_coupling_size_MHz": 6.28, "highest_NQR_line_MHz": 1.73}, "O2": {"Vzz_1e21_V_per_m2": 2.03, "asymmetry": 0.22, "Vzz_axis": "along b", "isotope": "17O", "quadrupole_coupling_size_MHz": 1.26, "highest_NQR_line_MHz": 0.373}, "O3": {"Vzz_1e21_V_per_m2": 10.7, "asymmetry": 0.23, "Vzz_axis": "towards a neighbouring Pt", "isotope": "17O", "quadrupole_coupling_size_MHz": 6.62, "highest_NQR_line_MHz": 1.97}}}, "ground_state": {"method": "r²SCAN", "program": "dft", "energy_above_hull_meV_per_atom": 46, "magnetic_order": "none"}, "notes_on_the_results": {"notes": ["In 10²¹ V/m², Vzz comes out as −17.6 (asymmetry 0.59) at Pt. That isn't given as a value, since it's what is left of large parts that cancel, on which our codes have disagreed.", "In 10²¹ V/m², Vzz comes out as +13.9 (asymmetry 0.96) at U. That isn't given as a value, since the f shell may be partly filled, and this calculation can't be relied on for which of its orbitals are filled.", "By Löwdin's projections, O1's p orbital along the axis of Vzz holds 1.45 electrons, and the two across it 1.65 each on average; O2's p orbital along the axis of Vzz holds 1.50 electrons, and the two across it 1.61 each on average; O3's p orbital along the axis of Vzz holds 1.43 electrons, and the two across it 1.66 each on average. These counts move charge from anions to cations, so they compare only between sites with like neighbours, and to about 0.03 electron. In our tests such counts followed large changes of a gradient, but not always those of about 10%.", "At Cs, a coarser mesh of k-points may change the gradient by up to a quarter, or by 0.04 × 10²¹ V/m² where it is small.", "Where the asymmetry is near 1, Vzz's sign and axis say little.", "The remaining notes are on the crystal's structure and ground state.", "Spin–orbit coupling takes the ground state's density of states at the Fermi level from 0.37 to 0.29 per eV per atom."]}, "run_times": {"this_property": ["r²SCAN single point with electric field gradients, 2 runs (18 atoms): 18 s (300 k-points) and 29 s (576 k-points) on 16 vCPUs (Intel Xeon).", "r²SCAN single point (18 atoms, 300 k-points): 27 s on 16 vCPUs (Intel Xeon).", "Together these used 20 vCPU-minutes."]}}